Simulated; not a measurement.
{"formula": "Ba2Pd4Sb3P", "space_group": "P-4m2", "property": "relaxed structure and formation energy", "method": {"name": "r²SCAN", "program": "dft", "known_error": "On compounds other than oxides and halides in our tests, it missed measured formation enthalpies by 0.06 eV per atom and volumes by 1.6% on average. Its competing phases and elements may have used any of our builds. Put on one zero, their energies agreed within 0.13 meV per atom in nine of ten, but about one magnetic run in fifty ended in another state."}, "notes": ["A learned potential took the relaxation's first steps, and DFT finished it. No distortion of lower symmetry was looked for, except any that an order of spins or orbitals brings, so the crystal may be unstable against one.", "The values with spin–orbit coupling rest on a further run, with no atom moved. All the others leave it out.", "The hull is built from a list of measured and predicted phases of these elements, in the same method. Most of those were relaxed by a learned potential and then loosely by DFT, which in a few left the potential's cell as it was.", "In our tests the cohesive energies of 22 transition metals missed by 0.4 eV per atom on average, and a compound carries its elements' errors in proportion.", "The states at the Fermi level are averaged over about 0.1 eV.", "A label such as Pd1 counts that element's sites, in the structure's order.", "Our list of phases has no other structure of this formula, so none was compared."], "values": {"formation_energy_eV_per_atom": -0.825, "energy_above_hull_meV_per_atom": 50, "cohesive_energy_eV_per_atom": 3.97, "band_gap_eV": 0.0, "states_at_fermi_level_per_eV_per_atom": 0.54, "unenhanced_sommerfeld_coefficient_mJ_per_K2_per_mol_of_atoms": 1.27, "density_g_per_cm3": 7.78, "volume_Å3_per_atom": 23.42, "magnetic_order": "none", "formation_energy_with_spin_orbit_eV_per_atom": -0.822, "band_gap_with_spin_orbit_eV": 0.0, "states_at_fermi_level_with_spin_orbit_per_eV_per_atom": 0.54, "dimensions_of_bonding": 3, "is_polar": false, "nearest_neighbours_Å": {"Pd–P": 2.63, "Pd–Sb": 2.63, "Ba–Sb": 3.49}, "neighbours": {"Ba": "6 Sb (2 at 3.49 and 4 at 3.59 Å), 2 P at 3.49 Å and 9 Pd (4 at 3.59, 4 at 3.61 and 1 at 3.75 Å) [1 more Sb at 4.07 Å]", "Pd1 and Pd2": "4 Sb at 2.71 Å, 4 Pd at 3.33 Å and 4 Ba at 3.59 Å", "Pd3": "3 Sb (2 at 2.63 and 1 at 2.77 Å), 2 P at 2.63 Å and 5 Ba (4 at 3.61 and 1 at 3.75 Å)", "Sb1": "4 Pd at 2.63 Å and 4 Ba at 3.49 Å", "Sb2": "5 Pd (4 at 2.71 and 1 at 2.77 Å) and 4 Ba at 3.59 Å [1 more Ba at 4.07 Å]", "P": "4 Pd at 2.63 Å and 4 Ba at 3.49 Å [PPd₄Ba₄ triangular dodecahedron]"}, "lowest_mixture_of_other_formulas": [{"formula": "BaPd2Sb2", "space_group": "P4/nmm", "share_of_atoms": 0.75, "formation_energy_eV_per_atom": -0.866, "structure_is_from": "the Materials Project"}, {"formula": "BaPd2P2", "space_group": "P4/mmm", "share_of_atoms": 0.25, "formation_energy_eV_per_atom": -0.903, "structure_is_from": "the Materials Project"}], "energy_above_that_mixture_meV_per_atom": 50}, "structure": {"cell": {"a": 4.703, "c": 10.589}, "sites": [["Ba", "2g", 0, 0.5, 0.256], ["Pd", "1a", 0, 0, 0], ["Pd", "1b", 0.5, 0.5, 0], ["Pd", "2g", 0, 0.5, 0.6103], ["Sb", "1c", 0.5, 0.5, 0.5], ["Sb", "2g", 0, 0.5, 0.8721], ["P", "1d", 0, 0, 0.5]], "relaxed_in": "r²SCAN", "before_relaxation": {"source": "a calculated one from the Alexandria database", "space_group": "P-4m2", "cell": {"a": 4.732, "c": 10.617}, "sites": [["Ba", "2g", 0, 0.5, 0.2566], ["Pd", "1a", 0, 0, 0], ["Pd", "1b", 0.5, 0.5, 0], ["Pd", "2g", 0, 0.5, 0.6099], ["Sb", "1c", 0.5, 0.5, 0.5], ["Sb", "2g", 0, 0.5, 0.871], ["P", "1d", 0, 0, 0.5]]}}, "notes_on_the_results": {"notes": ["The formation energy is relative to bcc Ba, fcc Pd (ferromagnetic in r²SCAN, unlike the real metal; the moments lower that metal by about 10 meV per Pd atom), rhombohedral Sb and black P (measured enthalpies usually start from red P or else from white P, which lies higher).", "No lower state came from starting with parallel or opposed spins."]}, "run_times": {"relaxation_and_ground_state": ["The learned potential PET-MAD, first guess at the structure, which DFT may not use (10 atoms): 13 s on 4 vCPUs (AMD EPYC).", "r²SCAN single point, 11 runs: from 12 s (10 atoms, 128 k-points, light settings) to 45 s (20 atoms, 64 k-points, spin-polarised, light settings) on 4 vCPUs (AMD EPYC), summing to 4.8 min.", "r²SCAN single point (20 atoms, 64 k-points, spin-polarised, light settings): 26 s on 16 vCPUs (AMD EPYC).", "r²SCAN relaxation (10 atoms, 192 k-points, 4 steps): 11 s on 16 vCPUs (AMD EPYC).", "r²SCAN single point with band energies (10 atoms, 196 k-points, bands at 121 k-points): 14 s on 16 vCPUs (AMD EPYC).", "r²SCAN single point with density of states (10 atoms, 72 k-points, 576-point k-mesh for the density of states): 33 s on 4 vCPUs (AMD EPYC).", "r²SCAN+SOC single point with density of states (10 atoms, 72 k-points, 576-point k-mesh for the density of states): 26 s on 16 vCPUs (AMD EPYC).", "Together these used 43 vCPU-minutes."]}}